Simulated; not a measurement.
{"subject": "Diffusion of one Ga adatom on bare GaN(10-10)", "series": ["Adatoms on bare GaN(10-10), in which the adatom changes", "Ga adatoms on bare faces of compounds and semiconductors, in which the substrate changes"], "substrate": "The cell has Ga₄₈N₄₈ and one adatom, in 10.85 × 10.35 Å at 118°, and is 24.6 Å high. The slab was cut from the bulk crystal, with 4 bilayers and a bare, relaxed back. The lowest 2 are held. Its lattice constants are r²SCAN+rVV10's. The clean slab was relaxed in each semilocal method, also from one random shake, which found nothing lower by over 0.02 eV.", "method": {"r²SCAN+rVV10": "Plane-wave PAW in the DFT code, with a cutoff of 510 eV (the middle of a smooth one), 2 × 2 k-points centred on Γ, Gaussian smearing of 0.01 eV extrapolated to zero, and a dipole correction. Spin is collinear, with a free moment. Each site and saddle is converged to 0.03 eV/Å on DFT's own forces, and each saddle's DFT curvature along its path is negative or nearly zero, unless a doubt says otherwise. Forces had an SCF tolerance of 1e-6 eV an atom, which is looser than the default. Each energy had the default, and the program's search for lower electronic states.", "rev-vdW-DF2": "Converged in the same way in the same cell, with a cutoff of 510 eV. Its points began at r²SCAN+rVV10's, and it had no search of its own for other sites or paths.", "PBEsol": "Converged in the same way in the same cell, with a cutoff of 510 eV. r²SCAN+rVV10's points didn't give its barriers, so it had a search of its own, from those paths.", "HSE06+D3(BJ)": "Single points on r²SCAN+rVV10's structures, at 510 eV, with the search for lower electronic states. D3 has its published weights, under which its coefficients can jump along a path, so the barriers are HSE06's without it. Only each route's highest saddle was repeated.", "search": "The learned potential PET-MAD-S v1.6.0 and then PET-OMat-S v1.0.0, corrected to this case's 87 r²SCAN+rVV10 points, proposed the structures. From 18 unlike places it found 3 sites and traced 7 paths between sites. Exchange with the surface's atoms isn't covered. Every energy here is DFT's, but which sites a saddle joins, and the stability of each point in other directions, rest on that corrected potential. Further rounds let routes stop at minima beneath the surface that lie above the lowest site, but DFT converged no lower route, so the sites and routes are the earlier rounds'.", "left_out": "The energies have no zero-point or thermal part, and no spin–orbit coupling. The cell is neutral, and the surface has no defects but those named."}, "known_errors": ["Against 87 measured barriers on flat faces, mostly of metals, r²SCAN+rVV10's median error is 26% (0.08 eV), more often too high than too low, which misses our mark of 20%. Between cases that share an adatom or a substrate and differ by over 0.1 eV, it has the right order in 169 of 186 pairs, with a mean error of 47% of the mean difference. The measurements have errors too, and those of different laboratories sometimes differ severalfold. Only 9 of them aren't on metals (Ge(001), Si(001), TiO2(110), graphene), and there the median error is 31% (0.09 eV), or 26% in PBEsol.", "Against 26 measured adsorption energies of metal atoms, nearly all on metals, r²SCAN+rVV10's median error is 26% (0.53 eV; always guessing the measured median gives 15%), and it binds too strongly in 21. That misses our mark of 10%.", "A harder search from other starts, begun on another potential, was made for 19 random cases of this sort (4 slower ones, on the less symmetric faces above all, had not ended, and may do worse). It changed 1 of 18 barriers by over 0.03 eV (+0.12 eV), and 3 more had a value in only one of the searches. Rearranged structures are only met by chance, and it met one over 0.1 eV below the usual search's lowest in 4 of those cases. In one its lowest site was 0.1 eV (3%) lower.", "Thicker or wider slabs of this sort weren't tried with an adatom."], "meanings": "An adsorption energy is from the clean slab and the free atom, and is negative where the atom binds. A barrier for hopping is the highest saddle on the lowest route that was found from the adatom's lowest site to a copy of it, less that site's energy. A structure counts as rearranged, and not as a site, if an atom of the slab has left its place, or if the adatom lies over 2 Å below where it would touch the slab from above (by covalent radii).", "doubts": ["Some of these results are doubtful; see the notes after them."], "energies_eV": {"barrier for hopping, in the easiest direction": {"r²SCAN+rVV10": 0.47, "rev-vdW-DF2": 0.276, "PBEsol": 0.301, "HSE06": 0.486}, "barrier for hopping, in any other direction": {"r²SCAN+rVV10": 1.1, "rev-vdW-DF2": 0.998, "PBEsol": 0.989, "HSE06": 1.132}, "adsorption energy": {"r²SCAN+rVV10": -2.514, "rev-vdW-DF2": -2.325, "PBEsol": -2.394, "HSE06+D3(BJ)": -2.461}}, "agreement_between_methods": ["The barrier for hopping spans 0.210 eV among these 4 methods, or 55% of their mean size.", "The adsorption energy spans 0.189 eV among these 4 methods, or 8% of their mean size.", "They agree on the sign of each energy that more than one of them gives."], "rates_per_second": {"about": "At 25, 100, 250 and 400 °C, for crossing one copy of that saddle from the site that its barrier counts from, by transition-state theory with no tunnelling or recrossing. Every method takes r²SCAN+rVV10's prefactors, which treat the adatom alone, on a held slab, as a quantum harmonic oscillator. The prefactors haven't been checked against measurements, and an error of 0.1 eV in a barrier changes a rate 49-fold at 25 °C and 5.6-fold at 400 °C.", "hopping, in the easiest direction": {"prefactor": "3.8e12, 3.8e12, 3.8e12, 3.8e12 (assumed to be that for hopping in any other direction, so these rates may be tenfold off or more)", "r²SCAN+rVV10": "4.3e4, 1.7e6, 1.1e8, 1.1e9", "rev-vdW-DF2": "8.3e7, 7.1e8, 8.3e9, 3.2e10", "PBEsol": "3.1e7, 3.3e8, 4.8e9, 2.1e10", "HSE06": "2.3e4, 1.0e6, 7.8e7, 8.6e8", "fastest_over_slowest": "3.5e3, 6.9e2, 1.1e2, 37"}, "hopping, in any other direction": {"prefactor": "3.8e12, 3.8e12, 3.8e12, 3.8e12 (from vibrations of 1.5, 2.8 and 5.1 THz at the site, and 1.6 and 3.6 THz across the saddle)", "r²SCAN+rVV10": "9.8e-7, 5.3e-3, 9.5e1, 2.2e4", "rev-vdW-DF2": "5.2e-5, 1.3e-1, 9.2e2, 1.3e5", "PBEsol": "7.3e-5, 1.7e-1, 1.1e3, 1.5e5", "HSE06": "2.8e-7, 2.0e-3, 4.7e1, 1.3e4", "fastest_over_slowest": "2.6e2, 85, 24, 12"}}, "routes_in_r²SCAN+rVV10": {"barrier for hopping, in the easiest direction": "The route runs along [1-210]. On the corrected potential the route has 3 moves, of 1.2, 3.2 and 1.2 Å, and advances by (2.8, 1.5) Å. At its highest saddle it is mostly the surface's atoms that move.", "barrier for hopping, in any other direction": "The route runs across [1-210]. On the corrected potential the route has 3 moves, of 1.2, 3.4 and 1.9 Å, and advances by (2.5, -4.5) Å."}, "sites_and_saddles_in_r²SCAN+rVV10": {"lowest site": {"nearest_neighbours_A": "1 N at 2.04, 1 Ga at 2.74", "height_over_the_clean_slab's_outermost_atom_A": 1.77, "most_displaced_atom_of_the_slab": "Ga, by 0.38 Å", "adatom's_Bader_charge_e": 0.44, "adatom's_Hirshfeld_moment_muB": 0.44, "cell's_moment_muB": 1.0, "highest_filled_and_lowest_empty_level_at_the_sampled_k_points_from_the_vacuum_eV": {"r²SCAN+rVV10": [-4.54, -3.89], "HSE06+D3(BJ)": [-4.66, -3.46]}, "atoms_around_the_adatom_A": "Ga 0.00 0.00 0.00; N 0.52 -0.95 -1.74; Ga -1.04 1.92 -1.66; Ga -1.22 -1.17 -2.64; Ga 1.64 0.39 -2.64; N -2.09 0.54 -2.67; N 0.69 2.05 -2.66; Ga 1.39 -2.56 -2.02; N -2.26 -2.47 -1.76; N 3.30 0.55 -1.76"}, "saddle of the hop in the easiest direction": {"energy_over_the_lowest_site_eV": 0.47, "nearest_neighbours_A": "2 N at 2.35, 1 Ga at 2.86, 2 Ga at 3.05", "height_over_the_clean_slab's_outermost_atom_A": 1.81, "most_displaced_atom_of_the_slab": "Ga, by 0.19 Å", "adatom's_Bader_charge_e": 0.44, "adatom's_Hirshfeld_moment_muB": 0.25, "cell's_moment_muB": 1.0, "highest_filled_and_lowest_empty_level_at_the_sampled_k_points_from_the_vacuum_eV": {"r²SCAN+rVV10": [-4.36, -4.04], "HSE06+D3(BJ)": [-4.33, -3.64]}, "adatom's_rough_share_of_the_motion_along_the_path": 0.15, "atoms_around_the_adatom_A": "Ga 0.00 0.00 0.00; N -1.35 -0.68 -1.79; N 1.31 0.76 -1.79; Ga -0.32 0.59 -2.78; Ga -0.47 -2.33 -1.91; Ga 2.21 -0.87 -1.90; N -1.24 2.29 -2.73; N 1.23 -2.26 -2.78; Ga -3.08 -0.93 -2.58; Ga 2.46 2.08 -2.58"}, "saddle of the hop in another direction": {"energy_over_the_lowest_site_eV": 1.1, "nearest_neighbours_A": "1 Ga at 2.57, 1 Ga at 2.83", "height_over_the_clean_slab's_outermost_atom_A": 2.0, "most_displaced_atom_of_the_slab": "Ga, by 0.20 Å", "adatom's_Bader_charge_e": 0.35, "adatom's_Hirshfeld_moment_muB": 0.37, "cell's_moment_muB": 1.0, "highest_filled_and_lowest_empty_level_at_the_sampled_k_points_from_the_vacuum_eV": {"r²SCAN+rVV10": [-4.39, -3.56], "HSE06+D3(BJ)": [-4.49, -3.14]}, "adatom's_rough_share_of_the_motion_along_the_path": 0.79, "atoms_around_the_adatom_A": "Ga 0.00 0.00 0.00; Ga 1.41 0.56 -2.07; Ga -1.47 -0.94 -2.23; N 0.46 2.17 -2.00; N 0.32 -0.86 -2.88; N -2.31 0.67 -2.01; Ga -1.21 1.97 -2.84; Ga 1.24 -2.57 -2.80"}, "other site 1": {"energy_over_the_lowest_site_eV": 0.126, "nearest_neighbours_A": "1 N at 2.00, 1 Ga at 2.71", "height_over_the_clean_slab's_outermost_atom_A": 1.99, "most_displaced_atom_of_the_slab": "Ga, by 0.36 Å", "adatom's_Bader_charge_e": 0.5, "adatom's_Hirshfeld_moment_muB": 0.23, "cell's_moment_muB": 1.0, "highest_filled_and_lowest_empty_level_at_the_sampled_k_points_from_the_vacuum_eV": {"r²SCAN+rVV10": [-4.78, -4.0]}, "atoms_around_the_adatom_A": "Ga 0.00 0.00 0.00; N -0.03 0.06 -2.00; Ga 0.91 -1.68 -1.93; Ga 1.09 1.35 -2.85; Ga -1.73 -0.18 -2.85; N 2.75 1.55 -1.98; N -2.80 -1.46 -1.98; Ga -1.65 3.03 -2.26; N 2.60 -1.48 -2.88; N -0.17 -2.99 -2.88"}}, "in_the_other_searches": {"PBEsol": {"lowest site": {"nearest_neighbours_A": "1 N at 2.05, 1 Ga at 2.74", "size_of_the_adatom's_moment_muB": 0.42}, "saddle of the easiest hop": {"nearest_neighbours_A": "2 N at 2.32, 1 Ga at 2.83, 2 Ga at 3.17", "size_of_the_adatom's_moment_muB": 0.14}}}, "clean_surface": {"band_edges_on_a_Γ_centred_2x2_mesh_from_the_vacuum_eV": {"r²SCAN+rVV10": [-5.87, -3.9], "HSE06+D3(BJ)": [-6.27, -3.46]}, "the_same_at_the_k_points_of_the_adatom's_runs,_which_can_miss_the_edges": {"r²SCAN+rVV10": [-5.87, -3.91], "HSE06+D3(BJ)": [-6.27, -3.46]}}, "free_atom": {"moment_muB": {"r²SCAN+rVV10": 1.0, "rev-vdW-DF2": 1.0, "PBEsol": 1.0, "HSE06+D3(BJ)": 1.0}}, "notes_on_the_results": {"doubts": ["For the lowest site, the program warned in HSE06+D3(BJ) that D3's coefficients switch near this geometry, which affects the adsorption energy."]}, "run_times": ["r²SCAN+rVV10 relaxation of a clean slab (96 atoms): 100 s on 16 vCPUs (AMD EPYC).", "search for sites and paths on the learned potential PET-MAD-S v1.6.0 (97 atoms): 177 s on 8 vCPUs (AMD EPYC).", "r²SCAN+rVV10 single points that steer the search in the DFT code, 13 runs (97 atoms): 42 to 223 s each on 16 vCPUs (AMD EPYC, AMD EPYC 9755, AMD EPYC 9R45, Intel Xeon, Intel Xeon Platinum 8488C).", "search for sites and paths on the learned potential PET-OMat-S v1.0.0, corrected to the DFT points so far, 15 runs (97 atoms): 148 to 500 s each on 8 vCPUs (AMD EPYC, Intel Xeon).", "r²SCAN+rVV10 points that settle a minimum, and its search for lower states, in the DFT code, 4 runs (97 atoms): 530 to 611 s each on 16 vCPUs (AMD EPYC, AMD EPYC 9755, Intel Xeon).", "r²SCAN+rVV10 points that settle a saddle, and its search for lower states, in the DFT code, 5 runs (97 atoms): 155 to 3,458 s each on 16 vCPUs (AMD EPYC 9755, Intel Xeon).", "r²SCAN+rVV10 single point of a clean slab, with the search for lower states, in the DFT code (96 atoms): 75 s on 16 vCPUs (AMD EPYC).", "r²SCAN+rVV10 states of a free atom in the DFT code (1 atoms): 92 s on 8 vCPUs (AMD EPYC).", "r²SCAN+rVV10 single point of a clean slab, for its band edges, in the DFT code (96 atoms): 11 s on one H200.", "r²SCAN+rVV10 single points for the adatom's vibrations in the DFT code, 2 runs (97 atoms): 200 to 339 s each on 16 vCPUs (AMD EPYC, Intel Xeon).", "rev-vdW-DF2 relaxation of a clean slab, 2 runs (96 atoms): 28 to 140 s each on 16 vCPUs (AMD EPYC).", "rev-vdW-DF2 single point of a clean slab, with the search for lower states, in the DFT code (96 atoms): 91 s on 16 vCPUs (AMD EPYC).", "rev-vdW-DF2 states of a free atom in the DFT code (1 atoms): 200 s on 8 vCPUs (AMD EPYC).", "rev-vdW-DF2 points that settle a minimum, and its search for lower states, in the DFT code, 2 runs (97 atoms): 200 to 735 s each on 16 vCPUs (AMD EPYC, Intel Xeon).", "rev-vdW-DF2 points that settle a saddle, and its search for lower states, in the DFT code, 2 runs (97 atoms): 319 to 796 s each on 16 vCPUs (AMD EPYC, Intel Xeon 6975P-C).", "PBEsol relaxation of a clean slab, 2 runs (96 atoms): 22 to 100 s each on 16 vCPUs (AMD EPYC).", "PBEsol single point of a clean slab, with the search for lower states, in the DFT code (96 atoms): 62 s on 16 vCPUs (AMD EPYC).", "PBEsol states of a free atom in the DFT code (1 atoms): 43 s on 8 vCPUs (AMD EPYC).", "PBEsol points that settle a minimum, and its search for lower states, in the DFT code, 3 runs (97 atoms): 210 to 547 s each on 16 vCPUs (AMD EPYC, AMD EPYC 9755, Intel Xeon 6975P-C).", "PBEsol points that settle a saddle, and its search for lower states, in the DFT code, 9 runs (97 atoms): 136 to 2,562 s each on 16 vCPUs (AMD EPYC, Intel Xeon, Intel Xeon 6975P-C).", "PBEsol single points that steer the search in the DFT code, 4 runs (97 atoms): 68 to 107 s each on 16 vCPUs (AMD EPYC, AMD EPYC 9755, Intel Xeon).", "HSE06+D3(BJ) single point of a clean slab, with the search for lower states, in the DFT code (96 atoms): 38 s on one H200.", "HSE06+D3(BJ) states of a free atom in the DFT code (1 atoms): 113 s on 8 vCPUs (AMD EPYC).", "HSE06+D3(BJ) single point of a clean slab, for its band edges, in the DFT code (96 atoms): 11 s on one H200.", "HSE06+D3(BJ) single points, with the search for lower states, in the DFT code (97 atoms): 4,730 s on 32 vCPUs (Intel Xeon)."]}